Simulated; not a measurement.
{"formula": "Te2I2Br2", "space_group": "P1", "property": "spin–orbit splittings at the band edges", "method": {"name": "r²SCAN with spin–orbit coupling", "program": "dft", "known_error": "In our tests on 11 semiconductors with no atom heavier than tellurium, r²SCAN's split-off energies were typically 5% under the measured ones (in Carrier and Wei, arXiv:cond-mat/0403409), while its gaps are usually too narrow, and its spin splittings have had only one test against measurement (Sakano et al., arXiv:1205.3005)."}, "notes": ["The bands, and so the gap, were made self-consistent with spin–orbit coupling, with no atom moved.", "Coordinates of k are in the reciprocal axes of the conventional cell.", "The remaining notes are on the crystal's structure and ground state.", "The gap of a halide in r²SCAN+rVV10 is typically 25 to 35% too narrow, by our tests.", "With spin–orbit coupling a gap in r²SCAN+rVV10 is usually too narrow, so it needn't be nearer the real one than the gap without."], "caution": "The crystal's structure or ground state is in some doubt; see the notes after the results.", "values": {"r²SCAN_gap_without_the_coupling_eV": 1.28, "r²SCAN_gap_with_the_coupling_eV": 1.12, "valence_top_at": "near k = (0.18, 0.07, −0.31)", "conduction_bottom_at": "near k = (−0.5, 0.01, 0.04)", "valence_spin_splitting_meV": 220, "conduction_spin_splitting_meV": 23, "conduction_spin_splitting_coefficient_α_eV_Å": 0.54}, "structure": {"cell": {"a": 4.241, "b": 7.248, "c": 7.817, "alpha": 76.83, "beta": 90.98, "gamma": 72.98}, "sites": [["Te", "1a", 0, 0, 0], ["Te", "1a", 0.2532, 0.3389, 0.904], ["I", "1a", -0.1995, 0.6018, 0.6358], ["I", "1a", 0.9092, 0.5326, 0.1597], ["Br", "1a", 0.2509, 0.9541, 0.3188], ["Br", "1a", 0.613, 0.1311, 0.6634]], "relaxed_in": "r²SCAN+rVV10", "starting_structure": "a calculated one from the Open Quantum Materials Database"}, "ground_state": {"method": "r²SCAN+rVV10", "program": "dft", "energy_above_hull_meV_per_atom": 63, "magnetic_order": "none"}, "notes_on_the_results": {"notes": ["Without the coupling, neither edge is a threefold level that lies clear of the other bands, so no split-off energy is given.", "Spins at the valence edge: the band's two branches lie 219 meV apart, with their spins roughly along [2 −1 3]. The edge is a valley away from the k-points at which time reversal makes them meet, so it has no linear coefficient. Of such points the band comes nearest to the edge at the zone-boundary point k = (0.5, 0, 0), 158 meV lower, near which its branches part by 2αk, with α of 0.55 eV Å roughly along [2 3 0], 0.49 roughly along [3 −1 1], and 0.13 at right angles to both.", "Spins at the conduction edge: the band's two branches lie 23 meV apart. The edge lies 0.034 Å⁻¹ from the zone-boundary point k = (0.5, 0, 0), where time reversal makes them meet, and 5.3 meV lower than the band there. Near that point they part by 2αk, with a linear coefficient α of 0.54 eV Å roughly along [2 −1 1], 0.20 along [2 0 −1], and 0.07 at right angles to both. The edge's offset is partly in a direction with less splitting, and parts the levels only as 0.021 Å⁻¹ would at the largest α. The spins mix Rashba's pattern with a radial one. Their component along any one axis makes up at most 84% of their squared length, with each direction of k weighted by its splitting squared. Rashba's pattern makes up 45% of the spins' squared length, with the same weights.", "The remaining notes are on the crystal's structure and ground state.", "The crystal's relaxation moved far from the starting structure."]}, "run_times": {"this_property": ["r²SCAN single point, 2 runs (6 atoms): 7 s (48 k-points) and 37 s (180 k-points) on 4 vCPUs (Intel Xeon).", "r²SCAN single point with band energies (6 atoms, 48 k-points, bands at 180 k-points): 46 s on 16 vCPUs (Intel Xeon).", "r²SCAN single point with band energies (6 atoms, 48 k-points, bands at 38 k-points): 18 s on 4 vCPUs (Intel Xeon).", "r²SCAN+SOC single point with band energies (6 atoms, 48 k-points, with a search for the band edges over many further k-points): 97 s on 16 vCPUs (Intel Xeon).", "Together these used 42 vCPU-minutes."]}}